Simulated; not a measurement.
{"formula": "Fe3P", "space_group": "I-4", "property": "the elastic constants, and the bulk, shear and Young's moduli", "method": {"name": "small strains, starting from the crystal as relaxed in r²SCAN+D4", "program": "our DFT code", "run_in": "r²SCAN+D4", "as_run": ["Our DFT code strained the relaxed crystal, in r²SCAN+D4."], "in_general": "The cell is strained slightly along each independent direction, its atoms are relaxed, and the elastic constants are read from the stresses, in the ground state's own method and magnetic order. The moduli are Hill's means for a dense polycrystal at 0 K. They say how a perfect crystal gives at first, and nothing of when it yields or breaks. Our DFT code, VASP or ABINIT gives the forces and stresses, and our own scripts fit the constants to them. Outside our DFT code they also relax the atoms, and they correct VASP's stress for its cutoff."}, "notes": ["Our DFT code strained the relaxed crystal, in r²SCAN+D4."], "structure": {"cell": {"a": 9.085, "c": 4.362}, "sites": [["Fe", "8g", 0.0124, 0.1419, 0.2466], ["Fe", "8g", 0.0854, 0.5991, 0.0124], ["Fe", "8g", 0.1859, 0.7124, 0.49], ["P", "8g", 0.0252, 0.2087, 0.7448]], "relaxed_in": "r²SCAN+D4", "starting_structure": "a calculated one from the Materials Project"}, "values": {"bulk_modulus_in_GPa": 179, "shear_modulus_in_GPa": 76, "Young's_modulus_in_GPa": 199}, "notes_on_the_results": {"notes": ["Elastic constants in GPa (atoms relaxed under strains of about 2%, x along a and y in the plane of a and b): C₁₁ = 244, C₁₂ = 176, C₁₃ = 119, C₃₃ = 293, C₄₄ = 87.7, C₆₆ = 114, C₁₆ = 5.8.", "A polycrystal, by Hill's mean: bulk modulus 179 GPa, shear modulus 75.5 GPa, Young's modulus 199 GPa, Poisson's ratio 0.31.", "A scan of these strained cells with the program dftd4 found no sharp step in D4."]}, "run_times": {"this_calculation": ["Our DFT code, r²SCAN+D4 relaxation in a fixed cell for the elastic constants, 5 runs (16 atoms, 11×11×11 k-mesh, spin-polarised): from 19 min (6 steps) to 2.6 h (9 steps) on 16 vCPUs, summing to 5.2 h.", "dftd4, D4 dispersion coefficients under strain (16 atoms): 2 s on 4 vCPUs (Intel Xeon).", "Together these used 84 vCPU-hours."]}}